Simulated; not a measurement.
{"formula": "Ba2OTe", "space_group": "Cmcm", "property": "relaxed structure and formation energy", "method": {"name": "r²SCAN+rVV10", "program": "dft"}, "notes": ["A learned potential took the relaxation's first steps, and DFT finished it. No distortion of lower symmetry was looked for, except any that an order of spins or orbitals brings, so the crystal may be unstable against one.", "The values with spin–orbit coupling rest on a further run, with no atom moved. All the others leave it out.", "The hull is built from a list of measured and predicted phases of these elements, in the same method. Most of those were relaxed by a learned potential and then loosely by DFT, which in a few left the potential's cell as it was.", "A label such as Ba1 counts that element's sites, in the structure's order.", "The formation energy is relative to bcc Ba, O₂ molecules and trigonal Te.", "The gap in r²SCAN+rVV10 is typically 20 to 30% too narrow, by our tests."], "structure": {"cell": {"a": 4.503, "b": 15.529, "c": 7.578}, "sites": [["Ba", "4a", 0, 0, 0], ["Ba", "4c", 0, 0.3102, 0.25], ["O", "4c", 0, 0.8896, 0.25], ["Te", "4c", 0, 0.6281, 0.25]], "relaxed_in": "r²SCAN+rVV10", "before_relaxation": {"source": "a calculated one from the Open Quantum Materials Database", "space_group": "Cmc2_1", "cell": {"a": 4.501, "b": 15.706, "c": 7.691}, "sites": [["Ba", "4a", 0, 0.0046, 0], ["Ba", "4a", 0, 0.3082, 0.2274], ["O", "4a", 0, 0.1112, 0.7446], ["Te", "4a", 0, 0.3735, 0.7565]]}}, "values": {"formation_energy_eV_per_atom": -2.427, "energy_above_hull_meV_per_atom": 92, "cohesive_energy_eV_per_atom": 4.88, "band_gap_eV": 1.97, "gap_is_direct": true, "least_direct_gap_eV": 1.97, "density_g_per_cm3": 5.24, "volume_Å3_per_atom": 33.12, "magnetic_order": "none", "formation_energy_with_spin_orbit_eV_per_atom": -2.425, "band_gap_with_spin_orbit_eV": 1.88, "least_direct_gap_with_spin_orbit_eV": 1.88, "dimensions_of_bonding": 3, "is_polar": false, "nearest_neighbours_Å": {"Ba–O": 2.56, "Ba–Te": 3.55}, "neighbours": {"Ba1": "2 O at 2.56 Å (180° apart) and 4 Te at 3.55 Å [BaO₂Te₄ octahedron, angles 79 to 101°]", "Ba2": "2 O at 2.57 Å (123° apart) and 4 Te (2 at 3.62 and 2 at 3.91 Å)", "O": "4 Ba (2 at 2.56 and 2 at 2.57 Å)", "Te": "8 Ba (4 at 3.55, 2 at 3.62 and 2 at 3.91 Å)"}, "shortest_distances_of_other_pairs_Å": {"Ba–Ba": 3.79}, "lowest_mixture_of_other_formulas": [{"formula": "BaO", "space_group": "Fm-3m", "share_of_atoms": 0.5, "formation_energy_eV_per_atom": -2.831, "structure_is_from": "the Materials Project"}, {"formula": "BaTe", "space_group": "Fm-3m", "share_of_atoms": 0.5, "formation_energy_eV_per_atom": -2.114, "structure_is_from": "the Materials Project"}], "energy_above_that_mixture_meV_per_atom": 45}, "measured": ["Measured on Ba2OTe (P4/nmm): optical gap 3.0 eV (approximate value).", "Measured on Ba2TeO (P4/nmm): optical gap 2.93 eV (for light polarised perpendicular to c, at an unstated temperature, by optical absorption, on a thin flake of a single crystal).", "Measured on Ba2TeO (P4/nmm): volume 31.49 Å³/atom (200 K, diffraction)."], "notes_on_the_results": {"notes": ["The crystal's relaxation began in space group Cmc2_1 with 8 atoms in the primitive cell, and ended within 0.03 Å of the higher symmetry of space group Cmcm.", "Through its 2 O and 4 Te, Ba1 shares faces with 2 Ba, edges with 8 Ba, and corners with 12 Ba (Ba–Te–Ba 112 to 146°). Through its 2 O and 4 Te, Ba2 shares edges with 12 Ba, and corners with 10 Ba (Ba–Te–Ba 131 to 152°).", "The crystal lies 92 meV per atom above another structure of this formula, a measured one (COD 1562112) in space group P4/nmm. That structure has a formation energy of −2.519 eV per atom and 31.7 Å³ per atom, and is listed with 8 atoms in its primitive cell. On its own mesh of k-points, that structure's gap is 2.1 eV in r²SCAN+rVV10.", "No moments survive from a start with parallel spins.", "The band gap is direct, at Γ."], "on_the_method": {"known_error": "On compounds with a large volume per atom in our tests, it missed measured formation enthalpies by 0.06 eV per atom and volumes by 1.7% on average. Its competing phases and elements may have used any of our builds. Put on one zero, their energies agreed within 0.13 meV per atom in nine of ten, but about one magnetic run in fifty ended in another state."}}, "run_times": {"relaxation_and_ground_state": ["The learned potential PET-MAD, first guess at the structure, which DFT may not use (8 atoms): 19 s on 4 vCPUs (AMD EPYC).", "r²SCAN+rVV10 single point, 3 runs (8 atoms): from 6 s (24 k-points) to 15 s (45 k-points, spin-polarised) on 4 vCPUs (AMD EPYC), summing to 32 s.", "r²SCAN+rVV10 relaxation (8 atoms, 45 k-points, 6 steps): 20 s on 4 vCPUs (AMD EPYC).", "r²SCAN+rVV10 single point with band energies, 2 runs (8 atoms, 45 k-points): 7 s (bands at 4 k-points) and 12 s (bands at 45 k-points) on 4 vCPUs (AMD EPYC).", "r²SCAN+rVV10+SOC single point with band energies (8 atoms, 24 k-points, bands at 9 k-points): 8 s on 16 vCPUs (AMD EPYC).", "Together these used 8.1 vCPU-minutes."]}}